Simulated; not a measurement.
{"formula": "Fe7Ti3O15", "space_group": "Cc", "property": "Bader charges", "method": {"name": "r²SCAN+U (U = 2.5 eV on Fe and 1.4 eV on Ti), with Bader's analysis of the density", "program": "our DFT code", "known_error": "In our tests on over 100 crystals, our DFT code's and VASP's mean charges of an element differed by 0.01 e in the median, and by about 0.3 e at most, in perchlorates, where our DFT code's match a calculation with all the electrons."}, "notes": ["Sites are numbered by element in the order of the structure's list, and are given only where an element's atoms differ by 0.05 e or more.", "A Bader charge is not an oxidation state: in a salt it's usually smaller, and in an alloy it also counts how the atoms share the space.", "Our own script averages the atoms' charges, and gives any maximum of the density on a bond between two like atoms of a non-metal or metalloid to those atoms.", "The remaining notes are on the crystal's structure and ground state.", "In our tests on oxides, the gap in r²SCAN with a U missed measured ones by 0.5 eV on average, and was about as often too wide as too narrow.", "r²SCAN+U can choose the wrong magnetic order, or give one to a crystal that really has none."], "structure": {"cell": {"a": 9.663, "b": 5.093, "c": 21.195, "beta": 94.5}, "sites": [["Fe", "4a", 0, 0.2354, 0], ["Fe", "4a", 0.0952, 0.2545, 0.4435], ["Fe", "4a", 0.1079, 0.2615, 0.3017], ["Fe", "4a", 0.1976, 0.239, 0.7427], ["Fe", "4a", 0.2008, 0.2495, 0.6005], ["Fe", "4a", 0.2974, 0.235, 0.9], ["Fe", "4a", 0.3989, 0.2498, 0.1991], ["Ti", "4a", 0.2948, 0.2453, 0.0378], ["Ti", "4a", 0.4003, 0.2661, 0.3421], ["Ti", "4a", 0.4938, 0.2408, 0.6447], ["O", "4a", 0.0228, 0.0894, 0.7856], ["O", "4a", 0.0544, 0.4365, 0.2184], ["O", "4a", 0.0769, 0.0789, 0.6596], ["O", "4a", 0.1178, 0.3978, 0.0887], ["O", "4a", 0.1567, 0.0649, 0.5212], ["O", "4a", 0.1762, 0.4047, 0.9658], ["O", "4a", 0.2223, 0.1239, 0.3827], ["O", "4a", 0.2534, 0.4472, 0.8163], ["O", "4a", 0.2822, 0.0986, 0.2624], ["O", "4a", 0.3192, 0.3729, 0.6808], ["O", "4a", 0.3496, 0.048, 0.1139], ["O", "4a", 0.3768, 0.4256, 0.5621], ["O", "4a", 0.4197, 0.1133, 0.9862], ["O", "4a", 0.4513, 0.4584, 0.4141], ["O", "4a", 0.4855, 0.0627, 0.8582]], "relaxed_in": "r²SCAN+U (U = 2.5 eV on Fe and 1.4 eV on Ti)", "starting_structure": "a calculated one from the Materials Project"}, "values": {"mean_charges_e": {"Fe": 1.74, "Ti": 2.36, "O": -1.28}, "charges_of_unlike_sites_e": {"Fe1": 1.52, "Fe2": 1.92, "Fe3": 1.91, "Fe4": 1.91, "Fe5": 1.91, "Fe6": 1.49, "Fe7": 1.49, "O1": -1.28, "O2": -1.26, "O3": -1.28, "O4": -1.27, "O5": -1.29, "O6": -1.3, "O7": -1.3, "O8": -1.28, "O9": -1.3, "O10": -1.29, "O11": -1.29, "O12": -1.3, "O13": -1.25, "O14": -1.27, "O15": -1.26}, "mean_basin_volumes_Å3": {"Fe": 8.4, "Ti": 7.0, "O": 12.0}}, "ground_state": {"method": "r²SCAN+U", "program": "our DFT code", "energy_above_hull_meV_per_atom": 30, "magnetic_order": "antiferromagnetic"}, "run_times": {"this_property": ["Our DFT code, r²SCAN+U single point with Bader charges (50 atoms, 80 k-points, spin-polarised): 14 min on 16 vCPUs (Intel Xeon)."]}}